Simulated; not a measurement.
{"formula": "PbSiO3", "space_group": "P2/c", "property": "relaxed structure and ground state", "method": {"name": "BEEF-vdW", "program": "VASP 6.6.1", "in_general": "The crystal is relaxed with density functional theory in VASP, a plane-wave PAW code, using BEEF-vdW, a nonlocal van der Waals functional that was trained on molecules, solids and surfaces, with spin. DFT starts from a learned potential's guess (PET-MAD or PET-OMat) where that lies near the starting structure, and from the starting structure too where the guess goes far. A few collinear magnetic orders are tried wherever a moment survives, and the relaxation keeps the starting symmetry unless such an order lowers it. All this is at 0 K, for perfectly ordered crystals, without zero-point energy, spin–orbit coupling or a Hubbard U. VASP gives the energies, forces and stresses, and our own optimiser moves the atoms and the cell, with the stress corrected for the finite cutoff.", "caveats": ["Spin–orbit coupling, which is left out, may narrow this gap. In our tests on 186 insulators with lead, pooled over methods from PBE and r²SCAN to hybrids and G₀W₀, it took 0.3 eV off the gap in the median, and up to 1.4."]}, "values": {"volume_Å3_per_atom": 15.85, "density_g_per_cm3": 5.94, "formation_energy_eV_per_atom": -2.198, "band_gap_eV": 3.19, "least_direct_gap_eV": 3.23, "magnetic_order": "none"}, "structure": {"cell": {"a": 11.422, "b": 7.196, "c": 13.292, "beta": 119.51}, "sites": [["Pb", "4g", 0.1324, 0.4417, 0.1798], ["Pb", "4g", 0.1976, 0.1916, 0.8974], ["Pb", "4g", 0.433, 0.1186, 0.3457], ["Si", "4g", 0.1368, 0.0926, 0.6064], ["Si", "4g", 0.2479, 0.3187, 0.464], ["Si", "4g", 0.4659, 0.3688, 0.8461], ["O", "2a", 0, 0, 0], ["O", "2f", 0.5, 0.7296, 0.25], ["O", "4g", 0.0983, 0.2101, 0.6926], ["O", "4g", 0.142, 0.4563, 0.3613], ["O", "4g", 0.1808, 0.2604, 0.5451], ["O", "4g", 0.2444, 0.0734, 0.1649], ["O", "4g", 0.2787, 0.1335, 0.411], ["O", "4g", 0.3671, 0.4533, 0.2912], ["O", "4g", 0.3861, 0.4383, 0.5464], ["O", "4g", 0.4032, 0.208, 0.8924]], "relaxed_in": "BEEF-vdW", "starting_structure": "a measured one from the Crystallography Open Database", "before_relaxation": {"space_group": "P2/c", "cell": {"a": 11.23, "b": 7.08, "c": 12.951, "beta": 119.57}, "sites": [["Pb", "4g", 0.1292, 0.4333, 0.1739], ["Pb", "4g", 0.199, 0.1959, 0.9001], ["Pb", "4g", 0.4373, 0.1143, 0.3469], ["Si", "4g", 0.1378, 0.093, 0.6086], ["Si", "4g", 0.2494, 0.3176, 0.4616], ["Si", "4g", 0.4641, 0.3746, 0.8461], ["O", "2a", 0, 0, 0], ["O", "2f", 0.5, 0.7249, 0.25], ["O", "4g", 0.1005, 0.2065, 0.6964], ["O", "4g", 0.1399, 0.4503, 0.3538], ["O", "4g", 0.1842, 0.2542, 0.5424], ["O", "4g", 0.2501, 0.0735, 0.171], ["O", "4g", 0.289, 0.1272, 0.4159], ["O", "4g", 0.3626, 0.4442, 0.2868], ["O", "4g", 0.3838, 0.4403, 0.5419], ["O", "4g", 0.3999, 0.2125, 0.8929]]}}, "measured": ["Measured at an unlisted temperature: a = 11.230 Å, b = 7.080 Å, c = 12.951 Å and β = 119.57° (Boucher and Peacor, Zeitschrift für Kristallographie 126, 98, 1968; COD 9008141). The relaxed volume is 6.2% larger. In the measured cell, the relaxed fractional coordinates put every atom within 0.11 Å of its measured place."], "notes_on_the_results": {"notes": ["Relaxed PbSiO₃: space group P2/c, 60 atoms in the primitive cell, 15.85 Å³ per atom, 5.94 g/cm³", "Neighbours: Pb1 has 6 O (3 at 2.34 to 2.55 and 3 at 2.91 to 3.01 Å) [1 more O at 3.48 Å]. Pb2 has 5 O (4 at 2.38 to 2.60 and 1 at 2.98 Å) [3 more O at 3.38 to 3.45 Å]. Pb3 has 4 O at 2.32 to 2.52 Å [PbO₄, all to one side, with angles of 74 to 156°]. Si1, Si2 and Si3 have 4 O at 1.61 to 1.67 Å [SiO₄ tetrahedron, angles 102 to 117°]. O1 has 2 Si at 1.65 Å (180° apart). O2 and O9 have 2 Si at 1.65 to 1.67 Å (130° apart). O3 has 1 Si at 1.65 Å and 3 Pb (1 at 2.38, 1 at 2.55 and 1 at 2.98 Å). O4 has 1 Si at 1.64 Å and 3 Pb (1 at 2.36, 1 at 2.60 and 1 at 2.91 Å). O5 has 2 Si at 1.65 and 1.67 Å (148° apart) and 1 Pb at 3.01 Å. O6 has 1 Si at 1.61 Å and 2 Pb at 2.33 and 2.99 Å. O7, O8 and O10 have 1 Si at 1.62 to 1.63 Å and 2 Pb at 2.32 to 2.52 Å. The shortest Si–Si distance is 3.01 Å, Pb–Si 3.45 Å and Pb–Pb 3.56 Å.", "Formation energy: −2.198 eV per atom, from fcc Pb (space group Fm-3m), Si (space group Fd-3m) and O₂ molecules.", "Magnetism: no moments survive from a start with parallel spins.", "Band gap (BEEF-vdW): 3.19 eV, indirect, from a point near k = (0.01, 0.5, 0.38) to the zone-boundary point k = (0, 0.5, 0). At their nearest, the two edges' k-points lie 0.21 Å⁻¹ apart. The least direct gap is 3.23 eV, at a point near k = (0, 0.5, 0.14). Spin–orbit coupling, which is left out, may narrow this gap. In our tests on 186 insulators with lead, pooled over methods from PBE and r²SCAN to hybrids and G₀W₀, it took 0.3 eV off the gap in the median, and up to 1.4. Here k is in the reciprocal axes of the conventional cell."]}, "run_times": {"this_calculation": ["The learned potential PET-MAD, first guess at the structure, which DFT may not use (60 atoms): 14 s on 4 vCPUs (Intel Xeon).", "VASP, BEEF-vdW single point, 2 runs (60 atoms): 6.3 min (9 k-points, spin-polarised, light settings) and 11 min (24 k-points) on 32 vCPUs (AMD EPYC).", "The learned potential PET-OMat, finite-difference Hessian to precondition DFT's relaxation (60 atoms): 19 s on 4 vCPUs (AMD EPYC).", "VASP, BEEF-vdW relaxation (60 atoms, 9 k-points, 3 steps): 13 min on 32 vCPUs (AMD EPYC).", "VASP, BEEF-vdW single point with band energies (60 atoms, 12 k-points, bands at 117 k-points): 66 min on 32 vCPUs (Intel Xeon).", "Together these used 51 vCPU-hours."]}}